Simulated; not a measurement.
{"formula": "Pd5InSe", "space_group": "P4/mmm", "property": "vacancy", "of": {"defect": "Pd vacancy", "site": ["Pd", "4i", 0, 0.5, 0.2788], "charge": 0}, "method": {"name": "r²SCAN supercell, relaxed in a fixed cell", "program": "dft", "known_error": "In 25 pure metals the vacancy's energy was 0.3 eV from the measured one on average and up to 1.1 eV off; no alloy or metallic compound was checked, and of magnetic compounds only two oxides, whose O vacancies were 0.3 and 0.9 eV too high."}, "notes": ["It is in a supercell of 56 atoms that repeats every 10.7 Å.", "In the compound the chemical potential of Pd is at most its element's, and wherever it is lower, the vacancy costs less by as much.", "An element's sites are numbered in the order in which the structure lists them."], "values": {"formation_energy_with_its_atom_put_in_its_element_eV": 0.62, "the_same_with_no_atom_moved_eV": 0.7, "element_as": "fcc Pd (space group Fm-3m, ferromagnetic in r²SCAN, unlike the real metal; the moments lower that metal by about 10 meV per Pd atom)", "change_of_net_moment_muB": 0.0}, "structure": {"cell": {"a": 4.048, "c": 7.064}, "sites": [["Pd", "1a", 0, 0, 0], ["Pd", "4i", 0, 0.5, 0.2788], ["In", "1c", 0.5, 0.5, 0], ["Se", "1b", 0, 0, 0.5]], "relaxed_in": "r²SCAN", "starting_structure": "a calculated one from the Materials Project"}, "ground_state": {"method": "r²SCAN", "program": "dft", "energy_above_hull_meV_per_atom": 1, "magnetic_order": "none"}, "notes_on_the_results": {"notes": ["Of the sites that DFT relaxed, the cheapest is Pd2.", "Relaxing moves the nearest atoms: 2 Se by 0.09 Å inwards; 6 Pd by 0.02 Å inwards on average; 2 In by 0.06 Å inwards.", "A learned potential (PET-OMat) gave DFT its first guesses, and found no other low minimum by pushing the atoms around this vacancy. Also relaxed: Pd1, 0.66 eV higher (its largest move is Se's 0.06 Å). That comparison is only on the relaxation's coarser k-points."]}, "run_times": {"this_property": ["The learned potential PET-OMat, relaxations of a supercell with a vacancy (55 atoms, 2 defect positions): 48 s on 16 vCPUs (AMD EPYC).", "r²SCAN relaxation in a fixed cell, 3 runs (16 k-points): from 22 s (55 atoms, 3 steps) to 38 s (56 atoms, 4 steps) on 16 vCPUs (AMD EPYC), summing to 95 s.", "r²SCAN single point, 6 runs (55 atoms): from 27 s (16 k-points) to 2.0 min (144 k-points) on 16 vCPUs (AMD EPYC), summing to 5.6 min.", "r²SCAN single point, 3 runs: from 7 s (7 atoms, 128 k-points) to 43 s (55 atoms, 16 k-points) on 4 vCPUs (AMD EPYC), summing to 68 s.", "Together these used 2.2 vCPU-hours.", "Its runs, timed or not, include those on the perfect crystal, but not any shared ones behind its element's energy."]}}